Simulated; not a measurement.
{"formula": "CsInUBr6", "space_group": "P-31c", "property": "band gap", "method": {"name": "HSE06, without phonons or spin–orbit coupling", "program": "dft", "known_error": "We have no test on such magnets, and in our tests on four magnetic dioxides of actinides HSE06 missed the measured gap by 0.3 eV on average."}, "notes": ["The least direct gap is taken within one spin.", "HSE06's band edges were sought on its k-mesh, at points where the ground state's bands lie at or near their edges, and where its own levels pointed to a narrower gap. So a place that symmetry doesn't fix is usually taken from those bands, and is only rough.", "Spin–orbit coupling, which is left out, splits a partly filled f shell, and may change this gap markedly.", "Coordinates of k are in the reciprocal axes of the conventional cell.", "The remaining notes are on the crystal's structure and ground state.", "The ground state's moments on uranium are the spins alone, without the orbital moments that spin–orbit coupling brings. The real moments on uranium, and their order, may be quite different, or they may vanish.", "r²SCAN+U can choose the wrong magnetic order, or give one to a crystal that really has none."], "caution": "The crystal's structure or ground state is in some doubt; see the notes after the results.", "values": {"band_gap_eV": 2.54, "gap_type": "indirect, but nearly direct", "valence_top_at": "Γ", "conduction_bottom_at": "near k = (0.33, 0.33, 0.13)", "least_direct_gap_eV": 2.57, "least_direct_gap_at": "Γ", "band_gap_with_spin_orbit_eV": null, "sizes_of_the_largest_moments_within_atomic_spheres_μB": {"U": 1.95}}, "structure": {"cell": {"a": 8.125, "c": 14.422}, "sites": [["Cs", "2b", 0, 0, 0], ["In", "2c", "1/3", "2/3", 0.25], ["U", "2d", "2/3", "1/3", 0.25], ["Br", "12i", 0.0434, 0.397, 0.6373]], "relaxed_in": "r²SCAN+U (U = 1 eV on uranium)", "starting_structure": "a calculated one from the Alexandria database"}, "ground_state": {"method": "r²SCAN+U", "program": "dft", "energy_above_hull_meV_per_atom": 67, "band_gap_eV": 1.41, "band_gap_with_spin_orbit_eV": 1.23, "magnetic_order": "ferromagnetic", "kind_of_order_is_decided_in_this_method": false}, "notes_on_the_results": {"notes": ["Both edges belong to the majority spin.", "HSE06 with spin–orbit coupling isn't set up here for magnets. The change that the coupling makes in r²SCAN+U would leave a gap of 2.35 eV, but what it does to this partly filled shell there needn't hold in HSE06.", "The remaining notes are on the crystal's structure and ground state.", "The magnetic order is undecided, since the lowest states are too close to rank with confidence. The spins lie 8.1 Å or more apart and hardly couple, so they would be paramagnetic at all but the lowest temperatures."]}, "run_times": {"this_property": ["HSE06 single point with band energies, 2 runs (18 atoms, 12 k-points, bands at 3 k-points, spin-polarised): 4.2 to 4.9 min each on 32 vCPUs (Intel Xeon).", "PBEsol+U single point, 2 runs (18 atoms, 4 k-points, spin-polarised): 27 to 43 s each on 4 vCPUs (Intel Xeon).", "PBEsol+U search for the lowest filling of the orbitals (18 atoms, 4 k-points, spin-polarised, light settings): 81 s on 4 vCPUs (Intel Xeon).", "Together these used 5.0 vCPU-hours."]}}